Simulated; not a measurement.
{"formula": "Na2LiBiBr6", "space_group": "R3", "property": "Bader charges", "method": {"name": "r²SCAN+rVV10, with Bader's analysis of the density", "program": "our DFT code", "known_error": "In our tests on over 100 crystals, our DFT code's and VASP's mean charges of an element differed by 0.01 e in the median, and by about 0.3 e at most, in perchlorates, where our DFT code's match a calculation with all the electrons."}, "notes": ["A Bader charge is not an oxidation state: in a salt it's usually smaller, and in an alloy it also counts how the atoms share the space.", "Our own script averages the atoms' charges, and gives any maximum of the density on a bond between two like atoms of a non-metal or metalloid to those atoms.", "The values leave out spin–orbit coupling.", "The remaining notes are on the crystal's structure and ground state.", "Without spin–orbit coupling, the gap in r²SCAN+rVV10 of a compound of Pb, Bi or Po can be far wider than the real one, as it is in PbTe and Bi₂Te₃.", "With spin–orbit coupling a gap in r²SCAN+rVV10 is usually too narrow, so it needn't be nearer the real one than the gap without."], "values": {"mean_charges_e": {"Na": 0.87, "Li": 0.91, "Bi": 1.51, "Br": -0.7}, "mean_basin_volumes_Å3": {"Na": 9.4, "Li": 4.0, "Bi": 21.9, "Br": 41.4}}, "structure": {"cell": {"a": 7.072, "c": 20.725}, "sites": [["Na", "3a", 0, 0, 0], ["Na", "3a", 0, 0, 0.495], ["Li", "3a", 0, 0, 0.6681], ["Bi", "3a", 0, 0, 0.3181], ["Br", "9b", 0.0117, 0.3268, 0.5819], ["Br", "9b", 0.0015, 0.6459, 0.0707]], "relaxed_in": "r²SCAN+rVV10", "starting_structure": "a calculated one from the Alexandria database"}, "ground_state": {"method": "r²SCAN+rVV10", "program": "our DFT code", "energy_above_hull_meV_per_atom": 15, "magnetic_order": "none"}, "notes_on_the_results": {"notes": ["The basins leave out 2% of the cell, where the density is under 0.001 electrons per bohr³."]}, "run_times": {"this_property": ["Our DFT code, r²SCAN+rVV10 single point with Bader charges (10 atoms, 162 k-points): 36 s on 4 vCPUs (Intel Xeon)."]}}